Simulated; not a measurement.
{"formula": "SrCa3Cu4", "space_group": "P3m1", "property": "relaxed structure and formation energy", "method": {"name": "r²SCAN+rVV10", "program": "dft", "known_error": "On layered crystals in our tests, it missed measured formation enthalpies by 0.08 eV per atom and volumes by 1.9% on average. Its competing phases and elements may have used any of our builds. Put on one zero, their energies agreed within 0.13 meV per atom in nine of ten, but about one magnetic run in fifty ended in another state."}, "notes": ["A learned potential took the relaxation's first steps, and DFT finished it. No distortion of lower symmetry was looked for, except any that an order of spins or orbitals brings, so the crystal may be unstable against one.", "The hull is built from a list of measured and predicted phases of these elements, in the same method. Most of those were relaxed by a learned potential and then loosely by DFT, which in a few left the potential's cell as it was.", "In our tests the cohesive energies of 22 transition metals missed by 0.4 eV per atom on average, and a compound carries its elements' errors in proportion.", "The states at the Fermi level are averaged over about 0.1 eV.", "A label such as Ca1 counts that element's sites, in the structure's order.", "The formation energy is relative to fcc Sr (ferromagnetic in r²SCAN+rVV10, unlike the real metal; the moments lower that metal by about 8 meV per Sr atom), fcc Ca and fcc Cu.", "Our list of phases has no other structure of this formula, so none was compared."], "caution": "Some of these results are doubtful; see the notes after them.", "values": {"formation_energy_eV_per_atom": -0.063, "energy_above_hull_meV_per_atom": 13, "cohesive_energy_eV_per_atom": 3.2, "band_gap_eV": 0.0, "states_at_fermi_level_per_eV_per_atom": 0.46, "unenhanced_sommerfeld_coefficient_mJ_per_K2_per_mol_of_atoms": 1.08, "density_g_per_cm3": 3.52, "volume_Å3_per_atom": 27.21, "magnetic_order": "none", "dimensions_of_bonding": 2, "is_polar": true, "nearest_neighbours_Å": {"Cu–Cu": 2.41, "Ca–Cu": 3.01, "Sr–Cu": 3.17}, "neighbours": {"Sr": "6 Cu (3 at 3.17 and 3 at 3.18 Å)", "Ca1, Ca2 and Ca3": "6 Cu at 3.01 to 3.03 Å", "Cu1 and Cu4": "3 Cu at 2.41 Å and 6 Ca at 3.02 to 3.03 Å", "Cu2 and Cu3": "3 Cu at 2.41 Å, 3 Ca at 3.01 Å and 3 Sr at 3.17 to 3.18 Å"}, "shortest_distances_of_other_pairs_Å": {"Ca–Ca": 3.67, "Sr–Ca": 3.88}, "lowest_mixture_of_other_formulas": [{"formula": "CaCu", "space_group": "P2_1/m", "share_of_atoms": 0.688, "formation_energy_eV_per_atom": -0.084, "structure_is_from": "the Materials Project"}, {"formula": "CaCu5", "space_group": "P6/mmm", "share_of_atoms": 0.188, "formation_energy_eV_per_atom": -0.1, "structure_is_from": "the Materials Project"}, {"formula": "Sr", "share_of_atoms": 0.125}], "energy_above_that_mixture_meV_per_atom": 13}, "structure": {"cell": {"a": 4.168, "c": 14.472}, "sites": [["Sr", "1a", 0, 0, 0], ["Ca", "1a", 0, 0, 0.2679], ["Ca", "1b", "1/3", "2/3", 0.4983], ["Ca", "1b", "1/3", "2/3", 0.7519], ["Cu", "1a", 0, 0, 0.6248], ["Cu", "1b", "1/3", "2/3", 0.1432], ["Cu", "1c", "2/3", "1/3", 0.1428], ["Cu", "1c", "2/3", "1/3", 0.625]], "relaxed_in": "r²SCAN+rVV10", "before_relaxation": {"source": "a guess, made by putting other elements into another crystal's structure, and relaxing or resizing it with learned potentials", "space_group": "P3m1", "cell": {"a": 4.205, "c": 14.496}, "sites": [["Sr", "1a", 0, 0, 0], ["Ca", "1a", 0, 0, 0.2651], ["Ca", "1b", "1/3", "2/3", 0.4943], ["Ca", "1b", "1/3", "2/3", 0.7449], ["Cu", "1a", 0, 0, 0.6183], ["Cu", "1b", "1/3", "2/3", 0.1431], ["Cu", "1c", "2/3", "1/3", 0.1423], ["Cu", "1c", "2/3", "1/3", 0.619]]}}, "notes_on_the_results": {"notes": ["The strongest bonds, judged by their lengths, form layers, and the shortest contact between those is Ca–Ca at 4.11 Å.", "The relaxed crystal is itself among the listed phases, one built by analogy with a form of Ba₃SrCu₄.", "No lower state came from starting with parallel spins.", "The Ca–Ca contact of 4.11 Å isn't counted as a bond, but is at most 5% longer than the bonds in Ca metal, so the crystal's bonding may well be three-dimensional after all."]}, "run_times": {"relaxation_and_ground_state": ["The learned potential PET-MAD, first guess at the structure, which DFT may not use (8 atoms): 10 s on 4 vCPUs (Intel Xeon).", "r²SCAN+rVV10 single point, 4 runs (8 atoms): from 12 s (225 k-points, light settings) to 1.7 min (72 k-points, spin-polarised) on 4 vCPUs (Intel Xeon), summing to 2.8 min.", "r²SCAN+rVV10 relaxation, 2 runs (8 atoms): 18 s (225 k-points, 6 steps) and 22 s (576 k-points, 5 steps) on 16 vCPUs.", "r²SCAN+rVV10 single point with band energies (8 atoms, 225 k-points, bands at 146 k-points): 15 s on 16 vCPUs (AMD EPYC).", "Together these used 27 vCPU-minutes."]}}